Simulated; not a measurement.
{"formula": "CsAg3Cl6", "space_group": "P1", "property": "band gap", "method": {"name": "HSE06, without phonons or spin–orbit coupling, but for the values that name the coupling", "program": "dft", "known_error": "In our one test on a compound with trivalent Cu, Ag or Au, the mixed-valent AgO, HSE06's gap was a few tenths of an eV narrower than the measured one, though it often overstates other metals' gaps between d levels."}, "notes": ["The change that spin–orbit coupling makes to the gap is from HSE06 made self-consistent with it.", "Coordinates of k are in the reciprocal axes of the conventional cell."], "caution": "The crystal's structure or ground state is in some doubt; see the notes after the results.", "structure": {"cell": {"a": 6.853, "b": 6.916, "c": 7.224, "alpha": 93.88, "beta": 115.96, "gamma": 118.35}, "sites": [["Cs", "1a", 0, 0, 0], ["Ag", "1a", 0.0894, 0.5634, 0.6301], ["Ag", "1a", 0.465, 0.239, 0.7121], ["Ag", "1a", 0.5011, 0.7432, 0.2474], ["Cl", "1a", 0.0243, 0.1559, 0.4991], ["Cl", "1a", 0.3416, 0.8617, 0.4669], ["Cl", "1a", 0.4647, 0.9663, -0.0009], ["Cl", "1a", 0.5334, 0.5171, 1.0004], ["Cl", "1a", 0.6271, 0.539, 0.4836], ["Cl", "1a", 0.9383, 0.4351, 0.9161]], "relaxed_in": "r²SCAN+rVV10", "starting_structure": "a calculated one from the Alexandria database"}, "values": {"band_gap_eV": 0.11, "gap_type": "indirect", "valence_top_at": "Γ", "conduction_bottom_at": "zone-boundary point k = (0.5, −0.5, 0)", "least_direct_gap_eV": 0.33, "least_direct_gap_at": "zone-boundary point k = (0.5, −0.5, 0)", "band_gap_with_spin_orbit_eV": 0.11, "valence_top_with_spin_orbit_at": "near k = (0.02, −0.15, 0.02)", "least_direct_gap_with_spin_orbit_eV": 0.31}, "ground_state": {"method": "r²SCAN+rVV10", "program": "dft", "energy_above_hull_meV_per_atom": 59, "band_gap_eV": 0.0, "magnetic_order": "none"}, "notes_on_the_results": {"notes": ["In hindsight, the test on AgO probably shows no error of HSE06's.", "The remaining notes are on the crystal's structure and ground state.", "The ground state's bands, in r²SCAN+rVV10, touch or overlap only slightly, and that functional can close a real gap."]}, "run_times": {"this_property": ["HSE06 single point with band energies, 9 runs (10 atoms): from 18 s (36 k-points, bands at 7 k-points) to 60 s (4×4×4 k-mesh, bands at 7 k-points) on 16 vCPUs (Intel Xeon), summing to 5.7 min.", "HSE06 single point, 3 runs (10 atoms): from 15 s (3×3×3 k-mesh) to 38 s (4×4×4 k-mesh) on 16 vCPUs (Intel Xeon), summing to 78 s.", "r²SCAN+SOC single point with band energies (10 atoms, 5×5×5 k-mesh, with a search for the band edges over many further k-points): 66 s on 16 vCPUs (Intel Xeon).", "HSE06+SOC single point with band energies, 4 runs (10 atoms, 36 k-points): from 3.7 min (bands at 1 k-point) to 8.7 min (bands at 15 k-points) on 16 vCPUs (Intel Xeon), summing to 23 min.", "r²SCAN single point (10 atoms, 48 k-points): 37 s on 4 vCPUs (Intel Xeon).", "r²SCAN single point, 2 runs (10 atoms): 23 s (180 k-points) and 56 s (392 k-points) on 16 vCPUs (Intel Xeon).", "r²SCAN single point with band energies, 2 runs (10 atoms, 210 k-points): 24 s (bands at 22 k-points) and 80 s (bands at 484 k-points) on 16 vCPUs (Intel Xeon).", "Together these used 9.1 vCPU-hours."]}}